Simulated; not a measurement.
{"formula": "C14H8CuF4N4O4", "space_group": "P-1", "property": "relaxed structure and formation energy", "method": {"name": "r²SCAN+rVV10", "program": "dft", "known_error": "On molecular and organic crystals with hydrogen in our tests, none with a Hubbard U, it put 14 formation energies 0.1 eV per atom below their measured enthalpies, and made volumes 5% too small, on average. Its competing phases and elements may have used one too. Put on one zero, their energies agreed within 0.13 meV per atom in nine of ten, but about one magnetic run in fifty ended in another state."}, "notes": ["The hull is built from a list of measured and predicted phases of these elements, in the same method. Most of those were relaxed by a learned potential and then loosely by DFT, which in a few left the potential's cell as it was.", "In our tests the cohesive energies of 22 transition metals missed by 0.4 eV per atom on average, and a compound carries its elements' errors in proportion.", "The formation energy leaves out zero-point energy, which matters with so much hydrogen, and in our tests those of compounds rich in N–H bonds lay 0.06 to 0.19 eV per atom below their measured enthalpies.", "An organic compound can lie far above the hull and still keep, since its bonds change only over high barriers.", "The groups are judged by their atoms' distances, and leave out bonds to metals.", "A label such as C1 counts that element's sites, in the structure's order.", "The formation energy is relative to fcc Cu, graphite, O₂ molecules, N₂ molecules, H₂ molecules and F₂ molecules.", "Our list of phases has no other structure of this formula, so none was compared.", "r²SCAN binds monovalent Cu in oxides too weakly against divalent Cu and the metal, by about 0.1 eV for each Cu atom in our test against measurement. So it makes Cu₂O unstable against CuO and Cu, though the real one is stable.", "Without a U, the gap in r²SCAN+rVV10 of a compound with moments on an open d shell can be several times too narrow.", "r²SCAN+rVV10 can choose the wrong magnetic order, or give one to a crystal that really has none."], "caution": "Some of these results are doubtful; see the notes after them.", "structure": {"cell": {"a": 7.016, "b": 7.125, "c": 7.538, "alpha": 85.08, "beta": 77.52, "gamma": 78.66}, "sites": [["Cu", "1a", 0, 0, 0], ["C", "2i", -0.0031, 0.2036, 0.6477], ["C", "2i", 0.1757, 0.2901, 0.0348], ["C", "2i", 0.2766, 0.8285, 0.434], ["C", "2i", 0.2784, 0.9043, 0.2614], ["C", "2i", 0.3399, 0.4022, 0.0157], ["C", "2i", 0.4256, 0.4798, 0.8494], ["C", "2i", 0.4175, 0.4248, 0.1655], ["O", "2i", 0.0201, 0.3347, 0.1482], ["O", "2i", 0.216, 0.1488, 0.9318], ["N", "2i", 0.1021, 0.7611, 0.4883], ["N", "2i", 0.106, 0.8839, 0.2115], ["H", "2i", 0.0511, 0.7051, 0.6159], ["H", "2i", 0.1396, 0.2404, 0.6425], ["H", "2i", 0.3837, 0.8134, 0.5195], ["H", "2i", 0.3923, 0.9667, 0.1703], ["F", "2i", 0.3584, 0.4636, 0.6997], ["F", "2i", 0.3422, 0.3502, 0.3295]], "relaxed_in": "r²SCAN+rVV10", "before_relaxation": {"source": "a measured one from the Crystallography Open Database", "space_group": "P-1", "cell": {"a": 7.06, "b": 7.451, "c": 7.612, "alpha": 85.29, "beta": 78.14, "gamma": 81.34}, "sites": [["Cu", "1a", 0, 0, 0], ["C", "2i", 0.0019, 0.1956, 0.647], ["C", "2i", 0.1777, 0.2829, 0.0379], ["C", "2i", 0.2754, 0.8216, 0.4276], ["C", "2i", 0.2774, 0.897, 0.2599], ["C", "2i", 0.3418, 0.3981, 0.0174], ["C", "2i", 0.4223, 0.4791, 0.8528], ["C", "2i", 0.4241, 0.4228, 0.1623], ["O", "2i", 0.0254, 0.3227, 0.1466], ["O", "2i", 0.2178, 0.1474, 0.9388], ["N", "2i", 0.0991, 0.7626, 0.4841], ["N", "2i", 0.1022, 0.8862, 0.2122], ["H", "2i", 0.0589, 0.7082, 0.586], ["H", "2i", 0.1285, 0.2204, 0.6407], ["H", "2i", 0.3754, 0.812, 0.4919], ["H", "2i", 0.381, 0.9482, 0.1881], ["F", "2i", 0.351, 0.4615, 0.7055], ["F", "2i", 0.3543, 0.3446, 0.3261]]}}, "values": {"formation_energy_eV_per_atom": -0.462, "energy_above_hull_meV_per_atom": 275, "cohesive_energy_eV_per_atom": 5.17, "band_gap_eV": 1.85, "gap_is_direct": false, "least_direct_gap_eV": 2.21, "density_g_per_cm3": 2.01, "volume_Å3_per_atom": 10.3, "magnetic_order": "ferromagnetic", "kind_of_order_is_decided_in_this_method": false, "net_moment_μB_per_formula_unit": 1.0, "covalent_groups_of_non_metals_per_formula_unit": {"C3H4N2": 2, "C8F4O4": 1}, "dimensions_of_bonding": 1, "is_polar": false, "nearest_neighbours_Å": {"N–H": 1.03, "C–H": 1.08, "C–O": 1.24, "C–N": 1.33, "C–F": 1.34, "C–C": 1.36, "Cu–N": 1.96}, "neighbours": {"Cu": "2 N at 1.96 Å and 4 O (2 at 1.97 and 2 at 2.76 Å) [CuN₂O₂ square]", "C1": "1 H at 1.08 Å and 2 N at 1.33 and 1.34 Å (N–C–N 110°)", "C2": "2 O at 1.24 and 1.27 Å (126° apart) and 1 C at 1.50 Å", "C3 and C4": "1 H at 1.08 Å, 1 C at 1.36 Å and 1 N at 1.37 to 1.38 Å (C–C–N 106 to 109°)", "C5": "3 C (2 at 1.39 and 1 at 1.50 Å)", "C6 and C7": "1 F at 1.34 Å and 2 C at 1.38 to 1.39 Å", "O1": "1 C at 1.24 Å and 1 Cu at 2.76 Å (C–O–Cu 73°)", "O2": "1 C at 1.27 Å and 1 Cu at 1.97 Å (C–O–Cu 108°)", "N1": "1 H at 1.03 Å and 2 C at 1.34 and 1.37 Å (C–N–C 108°)", "N2": "2 C at 1.33 and 1.38 Å (107° apart) and 1 Cu at 1.96 Å", "H1": "1 N at 1.03 Å, facing 1 O at 1.75 Å (N–H···O 165°)", "H2, H3 and H4": "1 C at 1.08 Å", "F1 and F2": "1 C at 1.34 Å"}, "shortest_distances_of_other_pairs_Å": {"Cu–C": 2.66}, "lowest_mixture_of_other_formulas": [{"formula": "NH4HF2", "space_group": "Pmna", "share_of_atoms": 0.366, "formation_energy_eV_per_atom": -1.183, "structure_is_from": "the Materials Project"}, {"formula": "C", "share_of_atoms": 0.343}, {"formula": "CO2", "space_group": "Pa-3", "share_of_atoms": 0.171, "formation_energy_eV_per_atom": -1.384, "structure_is_from": "the Materials Project"}, {"formula": "N2", "space_group": "P4_2/mnm", "share_of_atoms": 0.069, "formation_energy_eV_per_atom": -0.047, "structure_is_from": "the Materials Project"}, {"formula": "CuF2", "space_group": "P2_1/c", "share_of_atoms": 0.034, "formation_energy_eV_per_atom": -1.855, "structure_is_from": "the Materials Project"}, {"formula": "Cu", "share_of_atoms": 0.017}], "energy_above_that_mixture_meV_per_atom": 275}, "measured": ["Measured at an unlisted temperature: a = 7.060 Å, b = 7.451 Å, c = 7.612 Å, α = 85.29°, β = 78.14° and γ = 81.34° (Liu et al., Journal of Solid State Chemistry, 2018; COD 1561209). The relaxed volume is 6.8% smaller. In the measured cell, the relaxed fractional coordinates put every atom but H within 0.10 Å of its measured place, and every H within 0.24 Å. A measured place of H is often rough, above all where it was found with X-rays, which hardly see H and put it too near the atom that it is bonded to.", "Measured: volume 11.05 Å³/atom (293 K, diffraction)."], "notes_on_the_results": {"notes": ["DFT reaches this structure both by itself and after a learned potential has taken the relaxation's first steps. No distortion of lower symmetry was looked for, except any that an order of spins or orbitals brings, so the crystal may be unstable against one.", "Its volume ends 7% smaller than in the measured structure from which it began. The calculation leaves out thermal and zero-point expansion.", "The strongest bonds, judged by their lengths, form chains, and the shortest contact between those is O–H at 1.75 Å. Between atoms other than H it is O–N at 2.76 Å.", "The magnetic order is undecided, since the lowest states are too close to rank with confidence. The spins lie 7.0 Å or more apart and hardly couple, so they would be paramagnetic at all but the lowest temperatures.", "The band gap runs from the top of the valence bands at the zone-boundary point k = (0, 0, 0.5) in the majority spin to the bottom of the conduction bands at the zone-boundary point k = (0.5, 0, 0) in the other. The least direct gap within one spin lies at a point near k = (0.28, 0.28, 0). Here k is in the reciprocal axes of the conventional cell."]}, "run_times": {"relaxation_and_ground_state": ["The learned potential PET-MAD, first guess at the structure, which DFT may not use (35 atoms): 20 s on 4 vCPUs (Intel Xeon).", "r²SCAN+rVV10 single point, 17 runs: from 8 s (35 atoms, 36 k-points, spin-polarised, light settings) to 18 s (70 atoms, 18 k-points, spin-polarised, light settings) on 16 vCPUs (AMD EPYC), summing to 3.8 min.", "r²SCAN+rVV10 relaxation, 5 runs (spin-polarised): from 15 s (35 atoms, 36 k-points, 2 steps) to 71 s (70 atoms, 60 k-points, 2 steps) on 16 vCPUs (AMD EPYC), summing to 3.8 min.", "r²SCAN+rVV10 single point with band energies, 2 runs (35 atoms, 120 k-points, spin-polarised): 31 s (bands at 44 k-points) and 51 s (bands at 133 k-points) on 16 vCPUs (AMD EPYC).", "Together these used 2.4 vCPU-hours."]}}